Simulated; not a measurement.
{"formula": "C10H14N3NaO5S", "space_group": "P-1", "property": "band gap under pressure", "method": {"name": "r²SCAN+rVV10, from cells of slightly less and more volume with the shape and atoms relaxed, at 0 K", "program": "dft", "known_error": "In our tests of r²SCAN on nine mostly stiff crystals without moments, the gap's dE/d ln V was on average 1.0 eV from the measured one and its dE/dP 7 meV per GPa, though a soft crystal's error per GPa can be many times that."}, "notes": ["Its molecules, chains or layers are only weakly bound to one another, so the modulus, and any slope per GPa, is rough.", "The remaining notes are on the crystal's structure and ground state.", "The gap in r²SCAN+rVV10 is typically 20 to 30% too narrow, by our tests."], "caution": "Some of these results are doubtful; see the notes after them.", "structure": {"cell": {"a": 6.65, "b": 7.453, "c": 13.96, "alpha": 97.75, "beta": 93.67, "gamma": 112.21}, "sites": [["Na", "1a", 0, 0, 0], ["Na", "1c", 0, 0.5, 0], ["C", "2i", 0.0904, 0.2943, 0.4868], ["C", "2i", 0.1115, 0.156, 0.6394], ["C", "2i", 0.1714, 0.343, 0.4011], ["C", "2i", 0.192, 0.2127, 0.5496], ["C", "2i", 0.2637, 0.823, 0.2013], ["C", "2i", 0.294, 0.5536, 0.8187], ["C", "2i", 0.3599, 0.3149, 0.3763], ["C", "2i", 0.375, 0.1797, 0.5221], ["C", "2i", 0.3722, 0.6485, 0.731], ["C", "2i", 0.46, 0.2306, 0.437], ["O", "2i", 0.1367, 0.9463, 0.8503], ["O", "2i", 0.1352, 0.5819, 0.851], ["O", "2i", 0.2302, 0.3313, 0.0159], ["O", "2i", 0.3872, 0.4507, 0.8511], ["O", "2i", 0.4327, 0.3731, 0.2928], ["N", "2i", 0.0477, 0.8062, 0.3282], ["N", "2i", 0.1097, 0.8704, 0.2438], ["N", "2i", 0.3586, 0.7265, 0.2484], ["H", "2i", 0.0547, 0.683, 0.4939], ["H", "2i", 0.0303, 0.9432, 0.2092], ["H", "2i", 0.091, 0.4022, 0.3512], ["H", "2i", 0.1193, 0.8076, 0.8445], ["H", "2i", 0.192, 0.08, 0.6794], ["H", "2i", 0.2942, 0.0203, 0.8692], ["H", "2i", 0.2412, 0.575, 0.67], ["H", "2i", 0.2947, 0.3671, 0.956], ["H", "2i", 0.2918, 0.6745, 0.307], ["H", "2i", 0.3516, 0.3929, 0.0679], ["H", "2i", 0.3989, 0.8043, 0.747], ["H", "2i", 0.3973, 0.7961, 0.5816], ["H", "2i", 0.454, 0.1142, 0.5688], ["H", "2i", 0.4502, 0.6611, 0.2133], ["S", "2i", 0.3345, 0.8914, 0.0928]], "relaxed_in": "r²SCAN+rVV10", "starting_structure": "a measured one from the Crystallography Open Database"}, "values": {"gap_slope_with_pressure_meV_per_GPa": 13.2, "gap_slope_with_log_volume_eV": -0.25, "least_direct_gap_slope_with_log_volume_eV": 0.43, "hydrostatic_bulk_modulus_GPa": 18.8}, "ground_state": {"method": "r²SCAN+rVV10", "program": "dft", "energy_above_hull_meV_per_atom": 175, "band_gap_eV": 2.74, "magnetic_order": "none"}, "notes_on_the_results": {"notes": ["With 2% less and more volume (steps of 0.02 in ln V), and the shape and atoms relaxed, the pressure changes by +0.40 and −0.35 GPa, which is a bulk modulus of 18.8 GPa. Each 1% of volume changes a by 0.23%, b by 0.27% and c by 0.37%, and the angles too.", "The r²SCAN+rVV10 gap changes by +5 meV when squeezed and by −5 meV when stretched, so dE/d ln V is −0.25 eV and dE/dP is 13.2 meV per GPa.", "The least direct gap changes by −9 meV when squeezed and by +8 meV when stretched, so its dE/d ln V is 0.43 eV and its dE/dP is −22.8 meV per GPa.", "A slope of under 1 eV in the volume is within the method's error, so even its sign is unsure."]}, "run_times": {"this_property": ["r²SCAN+rVV10 relaxation in a fixed cell, 11 runs (68 atoms, 80 k-points): from 30 s (1 step) to 3.1 min (5 steps) on 16 vCPUs, summing to 21 min.", "r²SCAN+rVV10 single point with band energies, 3 runs (68 atoms, 18 k-points, bands at 36 k-points): 12 to 45 s each on 16 vCPUs, summing to 73 s.", "Together these used 5.9 vCPU-hours."]}}